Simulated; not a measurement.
{"property": "how strain changes a hop's barrier", "host": "polar Hf0.5Zr0.5O2 with its cations ordered", "formula": "HfZrO4", "defect": "an interstitial C", "symbol": "C_i", "method": "Plane-wave PAW DFT, in a supercell of 144 sites with one k-point away from Γ, Gaussian smearing of 0.01 eV and no symmetry, at 0 K and without vibrations, dispersion or spin–orbit coupling. The starts are the lowest form and the highest saddle of the lowest path for long-range travel that a search with elastic bands had found in r²SCAN, without strain and with an older build. r²SCAN relaxed the atoms to 0.005 eV/Å without strain, and to 0.01 at each strain of the series. The saddle, to twice those forces, came from a minimum-mode search that tested its curvature and order once but not its ends, and was mostly followed by relaxations across that mode and our own Newton steps along it. HSE06 and PBEsol each moved the atoms again, without strain. Each method has its own lattice and elastic constants, and its cutoff's middle is 570 eV in r²SCAN, 510 eV in HSE06 and 510 eV in PBEsol. Each relaxed cell was searched for lower electronic states. A strained one starts from the unstrained structure and magnetic order, so another form may come lower under strain. Dipoles come from the stress less the perfect supercell's, averaged over the defect's own symmetry. Charged formation energies have Kumagai and Oba's correction, with r²SCAN's static permittivity and its slope in the strain. Their dipoles take the band edge's own slope, in place of the program's estimated offset. A barrier is a plain difference of energies.", "known_error": "This kind missed its check against measurements. The main methods missed five measured migration volumes, all small, by 93% of their mean size on average. Only one was in a host with a gap, germanium, where r²SCAN has the right sign but over twice the size. No saddle's anisotropy was checked. A migration volume can depend on the supercell's size, mostly in oxides and Ge. In r²SCAN a larger supercell changed 13 of 77 migration volumes by over 10% and 0.5 Å³, with a median of 19% among those. Ten of them were among the 32 in oxides, and two among the five in Ge.", "definitions": "Strain and stress are positive in tension. The conventional cell's a lies along x and its b in the plane of x and y, and tensors are listed as xx, yy, zz, yz, xz and xy. The elastic dipole is minus the formation energy's slope in the strain, with the atoms' chemical potentials fixed. The relaxation volume is that energy's slope in the pressure, where 1 Å³ is 6.24 meV/GPa. It's the crystal's change of volume at a fixed number of sites. An atom's listed neighbours are only its nearest, and may leave out bonds that are over about a tenth longer. A charged defect's values depend on where its electrons go, and have the Fermi level tied to the valence band's top unless they name the conduction band. Where a strain splits either edge, dipoles and slopes take its mean. The barrier is the saddle's energy over the lowest form's, which needn't lie beside it, and leaves out the defect's formation. The migration dipole is the saddle's less the mean over the lowest form's orientations, and a positive migration volume means that pressure raises the barrier. Under biaxial strain the crystal is a film on the named plane with a free face, and under uniaxial stress a bar along the named direction with free sides, both by linear elasticity.", "notes": ["Another saddle on the path lay within 0.15 eV of this one, and could become the highest under strain.", "Another form lay within 0.15 eV of the lowest, and could fall below it under strain.", "This charge needn't be the stable one at a given Fermi level.", "Without strain, one such path runs only along one line, or any equivalent one, and the search found none as low that spreads further."], "host_crystal": {"space_group": "Pc", "a_b_c_Å": {"r²SCAN": [5.265, 5.051, 5.078], "HSE06": [5.256, 5.046, 5.072], "PBEsol": [5.242, 5.034, 5.056]}, "β_in_r²SCAN_degrees": 90.2, "volume_per_atom_Å3": {"r²SCAN": 11.25, "HSE06": 11.21, "PBEsol": 11.12}, "bulk_modulus_GPa": {"r²SCAN": 214, "HSE06": 215, "PBEsol": 215}, "elastic_constants_in_r²SCAN_GPa": {"C11": 374, "C12": 143, "C13": 108, "C15": -1, "C22": 404, "C23": 130, "C25": 3, "C33": 395, "C35": 2, "C44": 92, "C46": -2, "C55": 89, "C66": 130}, "band_gap_eV": {"r²SCAN": 4.47, "HSE06": 5.63, "PBEsol": 3.93}, "gap_under_pressure_meV_per_GPa": {"r²SCAN": 13.0, "HSE06": 10.9, "PBEsol": 14.0}}, "lowest_form": {"charge": -2, "net_spin_μB": 0, "structure_in_r²SCAN": {"point_group_within_0.1_Å": "1", "in_words": "One C has 1 O at 1.40 Å, 1 Hf at 2.08 Å, 2 Zr at 2.14 to 2.21 Å and 1 Hf at 2.24 Å, and lies on a site of O, which in the perfect crystal has 4 neighbours at a mean 2.19 Å. One O lies between the sites, with 1 C at 1.40 Å, 1 Hf at 2.14 Å and 2 Zr at 2.26 to 2.28 Å. The host's other largest moves are O by 0.32 Å.", "nearest_atoms_Å": ["O 0.42 -0.43 -0.37", "C -0.42 0.43 0.37", "Hf -1.42 1.78 1.58", "Zr -1.78 -0.54 -0.98", "Hf 1.16 -0.53 1.64", "Zr 0.80 1.73 -0.93", "O 1.80 -1.71 -1.91"]}, "Bader_charges_and_volumes_in_r²SCAN": "C -0.87 e and 10.6 Å³; O -1.19 e and 9.0 Å³; the perfect host's Hf +2.73 e and 9.8 Å³; the perfect host's O -1.36 e and 12.0 Å³; the perfect host's Zr +2.70 e and 9.9 Å³", "elastic_dipole_eV": {"r²SCAN": [6.8, 18.9, 21.9, -0.5, 0.9, 2.2], "HSE06": [6.5, 19.1, 21.3, -0.4, 1.1, 2.1], "PBEsol": [6.6, 18.0, 21.3, -0.7, 1.2, 2.1]}, "relaxation_volume_Å3": {"r²SCAN": 11.6, "HSE06": 11.2, "PBEsol": 11.5}, "relaxation_volume_with_the_Fermi_level_at_the_conduction_band_Å3": {"r²SCAN": 7.5, "HSE06": 7.7, "PBEsol": 7.0}}, "saddle": {"charge": -2, "net_spin_μB": 0, "structure_in_r²SCAN": {"point_group_within_0.1_Å": "1", "in_words": "One C lies between the sites, with 1 O at 1.90 Å, 2 Hf at 2.06 to 2.18 Å, 1 O at 2.10 Å, 1 Zr at 2.35 Å and 1 Zr at 2.54 Å. One O lies between the sites, with 2 Zr at 2.03 to 2.06 Å, 1 C at 2.10 Å and 1 Hf at 2.31 Å. A site of O, which in the perfect crystal has 3 neighbours at a mean 2.11 Å, is empty, with 2 Zr at 1.98 to 2.08 Å and 1 Hf at 2.32 Å from its middle. The host's other largest moves are O by 0.36 Å, O by 0.33 Å and O by 0.32 Å.", "nearest_atoms_Å": ["O -0.32 -0.26 0.95", "C 0.42 0.25 -0.94", "O 1.01 0.15 -2.75", "Zr -0.87 1.68 0.71", "Hf -0.69 -1.17 -1.92", "Zr 1.60 -0.96 0.69", "Hf 1.97 1.65 -1.58", "Hf -0.57 -0.93 3.15", "O 1.31 -0.09 2.82", "O 2.60 0.82 0.30", "O -1.67 0.54 -2.75"]}, "Bader_charges_and_volumes_in_r²SCAN": "C -1.11 e and 12.0 Å³; O -1.23 e and 10.5 Å³", "elastic_dipole_eV": {"r²SCAN": [6.2, 16.8, 14.3, 6.8, 5.6, 4.0], "HSE06": [6.4, 17.1, 13.6, 6.9, 5.8, 3.9], "PBEsol": [6.6, 16.2, 13.1, 6.3, 5.6, 4.0]}, "relaxation_volume_Å3": {"r²SCAN": 9.0, "HSE06": 8.7, "PBEsol": 8.8}, "relaxation_volume_with_the_Fermi_level_at_the_conduction_band_Å3": {"r²SCAN": 4.8, "HSE06": 5.3, "PBEsol": 4.4}}, "hop": {"largest_moves_between_its_ends": "C by (-1.4, 0.6, 1.1) Å", "barrier_eV": {"r²SCAN": 1.28, "HSE06": 1.44, "PBEsol": 1.34}, "migration_dipole_eV": {"r²SCAN": [-0.6, -2.1, -7.6, 6.8, 4.7, 4.0], "HSE06": [0.0, -2.0, -7.7, 6.9, 4.7, 3.9], "PBEsol": [0.1, -1.8, -8.2, 6.3, 4.4, 4.0]}, "migration_volume_Å3": {"r²SCAN": -2.7, "HSE06": -2.5, "PBEsol": -2.6}, "slopes_of_the_barrier": {"meV_per_%_of_biaxial_strain": {"(0 0 1)": {"r²SCAN": -19, "HSE06": -24, "PBEsol": -36}}, "meV_per_%_of_strain_under_uniaxial_stress": {"[1 0 0]": {"r²SCAN": -15, "HSE06": -18, "PBEsol": -24}}}, "classical_rates_with_an_assumed_prefactor_of_1e13_per_s": {"at_400_°C": {"log10_of_hops_per_s": {"r²SCAN": 3.4, "HSE06": 2.2, "PBEsol": 2.9}, "factor_at_1_GPa_of_pressure": {"r²SCAN": 1.3, "HSE06": 1.3, "PBEsol": 1.3}, "range_of_the_methods_in_decades": 1.2}}}, "agreement_of_the_methods": "Each of the defect's volumes and slopes has 3 methods. Of the 7 that aren't close to zero, they agree on every sign, and their range is a median 9% of the largest size.", "series_in_r²SCAN": {"hydrostatic_pressure": {"volume_change_%": [-1.5, 0.0, 1.5], "pressure_GPa": [3.35, 0.0, -3.07], "lowest_form": {"mean_distance_from_C_to_its_1_nearest_O_Å": [1.4, 1.4, 1.4]}, "saddle": {"mean_distance_from_C_to_its_2_nearest_O_Å": [1.993, 1.999, 2.005]}, "barrier_eV": [1.223, 1.279, 1.329]}, "biaxial_strain_on_(0 0 1)": {"strain_%": [-2.0, -1.0, 0.0, 1.0, 2.0], "stress_GPa": [-10.07, -4.84, 0.0, 4.34, 8.03], "volume_change_per_unit_strain": 1.4, "lowest_form": {"mean_distance_from_C_to_its_1_nearest_O_Å": [1.405, 1.402, 1.4, 1.399, 1.4]}, "saddle": {"mean_distance_from_C_to_its_2_nearest_O_Å": [2.013, 2.006, 1.999, 1.994, 1.997]}, "barrier_eV": [1.319, 1.298, 1.279, 1.258, 1.218]}, "uniaxial_stress_along_[1 0 0]": {"strain_%": [-1.0, 0.0, 1.0], "stress_GPa": [-3.23, 0.0, 3.01], "volume_change_per_unit_strain": 0.53, "lowest_form": {"mean_distance_from_C_to_its_1_nearest_O_Å": [1.4, 1.4, 1.4]}, "saddle": {"mean_distance_from_C_to_its_2_nearest_O_Å": [2.001, 1.999, 1.998]}, "barrier_eV": [1.293, 1.279, 1.263]}}, "run_times": ["r²SCAN relaxation and search for lower states of the perfect supercell, in the DFT code (144 atoms): 185 s on 8 vCPUs (AMD EPYC).", "r²SCAN relaxation and search for lower states, in the DFT code (145 atoms): 380 s on 8 vCPUs (AMD EPYC).", "r²SCAN relaxations and searches for lower states under strain of the perfect supercell, in the DFT code, 3 runs (144 atoms): 378 to 863 s each on 8 vCPUs (AMD EPYC).", "r²SCAN relaxations and searches for lower states under strain, in the DFT code (145 atoms): 2,952 s on 8 vCPUs (AMD EPYC).", "r²SCAN saddle search and search for lower states, in the DFT code (145 atoms): 1,613 s on 8 vCPUs (AMD EPYC).", "r²SCAN saddle searches and searches for lower states under strain, in the DFT code (145 atoms): 5,078 s on 8 vCPUs (Intel Xeon).", "HSE06 relaxation and search for lower states of the perfect supercell, in the DFT code (144 atoms): 38 s on one H100.", "HSE06 relaxation and search for lower states, in the DFT code (145 atoms): 36 s on one H200.", "HSE06 saddle search and search for lower states, in the DFT code (145 atoms): 42 s on one H200.", "PBEsol relaxation and search for lower states of the perfect supercell, in the DFT code (144 atoms): 92 s on 8 vCPUs (AMD EPYC).", "PBEsol relaxation and search for lower states, in the DFT code (145 atoms): 128 s on 8 vCPUs (Intel Xeon).", "PBEsol saddle search and search for lower states, in the DFT code (145 atoms): 133 s on 8 vCPUs (AMD EPYC)."]}